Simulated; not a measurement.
{"formula": "Ba2CrTe3", "space_group": "Pnma", "property": "orbital make-up of the electronic states", "method": {"name": "r²SCAN+rVV10, with Löwdin's projections of the states", "program": "our DFT code", "known_error": "In our tests on 61 crystals, our DFT code and VASP agreed within 0.05 eV on a centre and 1 point on a share nine times in ten, but another choice of orbitals often changes a share by 10 to 60% of itself, and typically moves a centre by 0.1 eV, or by 0.3 for an early metal's d and 0.7 for a metal's p."}, "notes": ["Our DFT code projects the states on free atoms' orbitals, made orthogonal by Löwdin's method, and our own script averages over energy, so counts and shares are approximate.", "A shell's centre is the mean energy of the middle 80% of its filled states, over all its element's atoms, and its marks are the means around their 10% and 90% points. Its count includes its share of the bonds, so a formally empty shell has one too.", "Energies are from the Fermi level, and states are counted down to −17 eV. A shell may have gaps between its marks, so its centre is a mean and needn't be a level. Weight in a distant band can pull a mark far out, and the centre too.", "Densities of states are of both spins, and are converged to about 5%, except beside narrow peaks and in dips. Those at the Fermi level are averaged over about 0.1 eV, so beside a steep edge they take in its tail.", "The rest of the states lies in shells that aren't named, such as most elements' outer s, or in no orbital, as between the atoms. Most metals' empty p shells aren't projected on, so their neighbours' counts and shares take in part of that weight.", "The empty d shell of Ba is projected on for the shares, and not for the counts.", "The d shell of Ba is wide enough to take in part of the neighbours' states, so its weight at the Fermi level can be too high.", "These states are calculated without spin–orbit coupling, which would split Ba 5p and Te 5p.", "The remaining notes are on the crystal's structure and ground state.", "r²SCAN+rVV10 can give a metal moments that are too large, or that the real one lacks, and can choose the wrong order.", "r²SCAN puts the magnetic metals Cr, Fe and Co too low in energy beside many of their compounds, so this crystal's energy above the hull may be too high."], "structure": {"cell": {"a": 9.648, "b": 4.794, "c": 18.691}, "sites": [["Ba", "4c", 0.092, 0.25, 0.2109], ["Ba", "4c", 0.2483, 0.25, 0.9566], ["Cr", "4c", 0.1244, 0.25, 0.6307], ["Te", "4c", 0.1742, 0.25, 0.773], ["Te", "4c", 0.3791, 0.25, 0.5693], ["Te", "4c", 0.4977, 0.25, 0.1011]], "relaxed_in": "r²SCAN+rVV10", "starting_structure": "a guess, made by putting other elements into another crystal's structure, and relaxing or resizing it with learned potentials"}, "values": {"filled_shells": {"Ba 5p": {"electrons_per_atom": 6.0, "centre_eV": -13.58, "lower_mark_eV": -13.8, "upper_mark_eV": -13.0}, "Cr 3d": {"electrons_per_atom": 4.9, "centre_eV": -1.73, "lower_mark_eV": -3.2, "upper_mark_eV": -0.4}, "Te 5s": {"electrons_per_atom": 1.8, "centre_eV": -10.71, "lower_mark_eV": -11.6, "upper_mark_eV": -10.1}, "Te 5p": {"electrons_per_atom": 5.2, "centre_eV": -2.36, "lower_mark_eV": -3.6, "upper_mark_eV": -1.1}}, "states_at_the_fermi_level_per_eV_per_atom": 0.45, "mean_states_per_eV_per_atom_in_ranges_from_the_fermi_level": {"−1.5 to 0 eV": 0.59, "−0.3 to 0 eV": 0.53, "0 to 0.3 eV": 0.41, "0 to 1.5 eV": 0.12}, "shares_at_the_fermi_level_percent": {"Cr 3d": 46, "Te 5p": 42, "Ba 5d": 7, "Te 5s": 1, "the rest": 4}, "states_at_the_fermi_level_per_eV_per_atom_of_its_element": {"Ba 5d": 0.1, "Cr 3d": 1.24, "Te 5s": 0.01, "Te 5p": 0.38}}, "ground_state": {"method": "r²SCAN+rVV10", "program": "our DFT code", "energy_above_hull_meV_per_atom": 88, "magnetic_order": "ferromagnetic"}, "notes_on_the_results": {"notes": ["Within 1.5 eV of the Fermi level the density of states, per eV and atom and averaged over about 0.1 eV, is highest (1.04) at −1.30 eV. Unaveraged, it is under 0.002, as in a gap or a very light band, from about +0.53 to +1.13 eV."]}, "run_times": {"this_property": ["Our DFT code, r²SCAN+rVV10 single point with density of states, 2 runs (24 atoms, 96 k-points, 392-point k-mesh for the density of states, spin-polarised): 18 to 19 min each on 16 vCPUs (Intel Xeon).", "Of these, the runs added for the analysis of the shells (methods run: r²SCAN+rVV10) used 5.0 vCPU-hours.", "Of these, the runs added for the analysis of the Fermi level (methods run: r²SCAN+rVV10) used 4.8 vCPU-hours.", "A calculation may also rest on runs that weren't added for it."]}}